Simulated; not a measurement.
{"formula": "CsKAgP", "space_group": "P2_1/m", "property": "refractive index and optical absorption", "method": {"name": "r²SCAN+rVV10 by independent particles, moved to HSE06's gap, without excitons, local fields, phonons or spin–orbit coupling", "program": "dft", "known_error": "In our tests on 54 crystals with direct gaps over 1.2 eV, it missed the refractive index measured below the gap by 3% on average, while Abbe numbers were about a quarter too high, and absorption near the edge was often only half the measured."}, "notes": ["The onsets share the error of HSE06's gap. In our tests on 80 compounds of Cu or Ag, HSE06 missed the measured gap by 0.35 eV on average, and was usually too narrow.", "The remaining notes are on the crystal's structure and ground state.", "The gap in r²SCAN+rVV10 is typically 20 to 30% too narrow, by our tests."], "caution": "Some of these results are doubtful; see the notes after them.", "structure": {"cell": {"a": 6.231, "b": 5.99, "c": 6.854, "beta": 106.67}, "sites": [["Cs", "2e", 0.4443, 0.25, 0.8154], ["K", "2e", 0.7995, 0.25, 0.4966], ["Ag", "2a", 0, 0, 0], ["P", "2e", 0.2126, 0.25, 0.2679]], "relaxed_in": "r²SCAN+rVV10", "starting_structure": "a calculated one from the Open Quantum Materials Database"}, "values": {"refractive_index_at_long_wavelengths": 2.53, "electronic_permittivity": 6.42, "refractive_index_at_589_nm": 3.16, "refractive_index_at_589_nm_by_polarisation": {"at 35° from a": 2.55, "at 52° from c": 3.08, "along b": 3.84}, "birefringence_at_long_wavelengths": 0.363, "birefringence_at_589_nm": 1.284, "abbe_number": null, "onset_of_direct_absorption_at_1_per_μm_eV": 1.9, "onset_above_band_gap_eV": 0.2, "onset_of_direct_absorption_at_10_per_μm_eV": 2.47, "direct_absorption_at_589_nm_per_μm": 5.6, "efficiency_of_an_ideal_solar_cell_0.5_μm_thick_by_direct_absorption_percent": 23.2}, "ground_state": {"method": "r²SCAN+rVV10", "program": "dft", "energy_above_hull_meV_per_atom": 9, "magnetic_order": "none"}, "notes_on_the_results": {"notes": ["Every transition is moved up by 0.41 eV, which makes the least direct gap 1.74 eV, as in HSE06. The band gap in HSE06 is 1.70 eV, and without phonons nothing is absorbed between the two.", "The transition across r²SCAN+rVV10's least direct gap, at Γ, is weak: its Kane energy 2|p|²/m is 0.21 eV, as a mean over polarisations. The first transition at that point whose mean Kane energy is 1 eV or more lies 0.27 eV higher.", "Some polarisation reaches 1 per μm at 1.77 eV, and at 2.43 eV all of them do, a spread of 0.65 eV. The first polarisation lies at 26° from a and the last nearly perpendicular to the ab plane, 61° apart.", "Up to 9 eV, the mean ε₂, smoothed by 0.1 eV, has a peak of 9.2 at 3.8 eV.", "Light of 589 nm lies above the direct gap, so the index there is the real part of a complex one, which we haven't tested and which can change fast with the wavelength. The mean index rises by 0.2476 from 656 to 486 nm, for an Abbe number of 8.7, which doesn't count, since the crystal absorbs at or near those wavelengths.", "The mean indices, the absorption, its onsets and the efficiency are from n and k averaged over the three principal polarisations, whose permittivities are the eigenvalues of the complex tensor. The electronic permittivity is the mean of those eigenvalues in the static limit, and so needn't be the mean index squared. At 589 nm the three polarisations have indices of 2.55, 3.08 and 3.84, and coefficients 4πk/λ of 2.1, 0.69 and 14 per μm. The onsets that are given for single polarisations are for linear ones, which needn't be these. Where the polarisations differ much, a real film or powder can be far from their mean, depending on its grains' size and orientation.", "Sunlight (AM1.5G) offers 22.4 mA/cm² above the band gap of 1.70 eV, of which a film 500 nm thick on a mirror, with no reflection at its front, absorbs 18.1. With only the radiative loss of a perfect absorber with that gap, a film's efficiency would be 23.2%."]}, "run_times": {"this_property": ["HSE06 single point with band energies (8 atoms, 80 k-points, bands at 5 k-points): 33 s on 16 vCPUs (Intel Xeon).", "r²SCAN+rVV10 single point with independent-particle optics (8 atoms, 72 k-points, 36-point k-mesh for the optics, 86 bands, k·p interpolation between the k-points): 96 s on 4 vCPUs (Intel Xeon).", "r²SCAN+rVV10 single point with independent-particle optics (8 atoms, 72 k-points, 1 k-point for the optics, 14 empty bands): 52 s on 4 vCPUs (Intel Xeon).", "Together these used 19 vCPU-minutes."]}}